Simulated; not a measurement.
{"property": "capture of carriers at a defect's level", "host": "hafnon, HfSiO₄", "formula": "HfSiO4", "space_group": "I4_1/amd", "defect": "Sc on a site of Hf", "symbol": "Sc_Hf", "level": "(0/-1)", "series": ["Capture at the levels of Sc_Hf in hafnon, HfSiO₄", "Capture at the (0/-1) level of Sc_Hf in hafnon, HfSiO₄, alone and with a neighbouring defect", "Capture at the (0/-1) level of defects on a site of Hf in hafnon, HfSiO₄", "Capture at the (0/-1) level of Sc on a cation's site, in several hosts"], "method": "Every value is calculated by DFT, and not measured, in our plane-wave PAW DFT code. Each is under its method's name: the screened hybrid HSE06; DD-r²SCAN, which is r²SCAN with a share of 1/ε∞ = 0.269 of unscreened exact exchange; the middle-range hybrid HISS; or plain r²SCAN, whose gap is too narrow. The cell has 180 sites, on r²SCAN's lattice, with one mean-value k-point and smooth cutoffs centred on 510 eV (HSE06 and HISS) and 540 eV (DD-r²SCAN and r²SCAN). Each charge's start came from a search of many sites, shapes and spins in r²SCAN and HSE06. HSE06 relaxed those starts. To find two states that a downhill path joins, one charge's structure is then given the other charge and relaxed. Each method relaxed both states at those spins, and followed each along the line through the minima, with closed shells kept unpolarised. Lower electronic states were searched for at both minima's structures, and not at the other points. The points take a looser SCF tolerance than the default, which moved a test's energy by under 0.2 meV. Where the carrier leaves its orbital on the defect, the difference of the two curves is extended as a straight line. Levels have Kumagai and Oba's correction (Phys. Rev. B 89, 195205), and count from that method's own band edges. The ions beyond the cell are added, as a second vibration that a point charge displaces, to the relaxation energies, Huang–Rhys factors, light, barriers and cross-sections. Cross-sections follow Alkauskas, Yan and Van de Walle (Phys. Rev. B 90, 075202), on each method's anharmonic curves. All take HSE06's electron–phonon coupling with the bands within 26 meV of the edge, uncorrected for the cell's charge, and a point charge's Sommerfeld factor at HSE06's harmonic mean mass. That analysis is by our own code. There is no spin–orbit coupling, dispersion term, vibrational entropy or narrowing of the gap by vibrations.", "lab_check": {"result": "This kind missed most of the marks that were set before it was compared with measurements. Only its levels passed. The figures are HSE06's, mostly for Si, Ge and GaN, and no gate oxide or silicon nitride was checked.", "levels": "Passed in HSE06 and DD-r²SCAN, and missed in the other two. 55 of 57 were found, and missed by 0.13 eV on average (10% of the gap), and by up to 0.67. DD-r²SCAN's missed by 0.13, HISS's by 0.18 and r²SCAN's by 0.28. Differences within a host missed by 0.14 eV, which is 90% of their mean size, though those over 0.2 eV had the right sign in 93% of pairs. The only three in oxides (Ga₂O₃ and ZnO) were all about 0.4 eV too shallow (34 to 71% of their depth). HSE06's gaps of GaN and AlN are 8% too narrow, and the other hybrids' 5 to 16% too wide. Oxides' gaps may be further off.", "relaxation_energies": "Missed. 20 were too large by 0.17 eV on average (53% of the measured mean), as an offset and not a factor, and the other hybrids' were larger still. In GaN about 0.07 eV of that comes from how the measured ones are defined. Changes within a host were good to 28%, and those over 0.1 eV had the right sign in 96% of pairs. Ten phonon energies were 37% too low, largely as they leave out the ions beyond the cell.", "light": "Missed. All 16 energies were too low, by 0.45 eV on average (17%; DD-r²SCAN's missed by 12% and HISS's by 11%) and by up to 1.3 in ZnO, though changes over 0.2 eV within a host all had the right sign. Ten widths in GaN were within 11% on average, but their order was unreliable.", "cross_sections": "Missed badly. 30 of 44 got a value. The 16 that release under three times their relaxation energy were off by a median factor of 10, and by up to 10⁵. The other 14 were off by a median factor of about 6,000, and by up to 10¹⁰ or more, nearly all too low, as were all 7 at attractive centres.", "barriers": "Missed. The cross-sections' own had a value for only 11, which missed by 0.02 eV on average, or as much as their size. Of the 16 classical barriers on the curves, 8 were under 0.1 eV, and the rest were 0.12 to 2.3 eV. So a high barrier or a small cross-section here doesn't show that the real capture is slow."}, "known_error": "A random sample, of 69 levels of 25 defects, was repeated in HSE06 in a cell about twice as large, at one k-point. In gaps over 2 eV the levels moved by 0.3% of the gap on average, the relaxation energies by 1.5% of their mean and the barriers by 5% of theirs. In narrower gaps those were 1.3%, 7% and 27%, the last mostly in a few cases. Cross-sections typically moved under twofold, but at worst by over 10⁵ (in Ge). By the later, fuller set of those repeats, about one in nine distances between the minima, and one in seven Huang–Rhys factors, moved by 10% or more. Searching 26 crossings in all coordinates changed their barriers by about 20% of their mean, and lowered 5 by over 0.1 eV. In a small cell, VASP's HSE06 repeated 172 sums of the two relaxation energies to 0.3% of their mean in the wider gaps, and to 0.5% in the narrower. In one more it ended in another electronic state, and was 55% higher. A barrier that rests on an extended curve is rough. Searching 47 defects again, with three times the random moves, found a state that was over 0.1 eV lower at 5 of their 154 stable charges (3%), all in oxides.", "definitions": "Q is the mass-weighted distance along the straight line from the higher charge's minimum (x = 0) to the lower's (x = 1). A charge's relaxation energy is its energy at the other's structure above its own minimum. Its phonon energy is from the cell's curvature along Q about that minimum, and its Huang–Rhys factor counts the phonons in its relaxation. A barrier on the curves is the least classical energy at which the two states meet, with the carrier at its band's edge. Tunnelling or a crossing off the line can make a real activation energy far lower, and a repulsive centre's field adds to it. Marcus's is (released − λ)²/4λ, for the mean relaxation energy λ, where the two are within twofold. A capture is inverted if it releases more than the final charge's relaxation energy. Light's energies are vertical ones, between the level and that band's edge. They're given where they lie in the gap and both charges keep the carrier on the defect, and don't show that it glows. A width is at half height, for a Gaussian. It takes one vibration along the line for all those in the cell, and so is narrower than they would give wherever soft and stiff ones both take part. A cross-section is for direct capture by many phonons alone, into one final structure, and is the coefficient over √(3kT/m), with the density-of-states mass. It leaves out capture through excited or hydrogen-like states, other vibrations, Auger capture and light, so a real one can be far larger. The carrier is taken to be in its band, though many oxides trap holes by themselves. A host's atom between the sites, with an empty site beside it, has sometimes just swung aside by about 1 Å, with its bonds whole. A small v is a vacancy.", "notes_with_values_in_HSE06_unless_they_name_another_method": ["Some of these results are doubtful; see the notes after them."], "band_gap_eV": {"HSE06": 7.24, "DD-r²SCAN": 8.59, "HISS": 8.21, "r²SCAN": 5.99}, "level_above_valence_band_eV": {"HSE06": 0.41, "DD-r²SCAN": 1.12, "HISS": 0.9, "r²SCAN": 0.08}, "distance_between_the_minima_u½Å": {"HSE06": 2.81, "DD-r²SCAN": 2.98, "HISS": 3.03, "r²SCAN": 0.42}, "longest_move_of_an_atom_Å": {"HSE06": 0.28, "DD-r²SCAN": 0.24, "HISS": 0.23, "r²SCAN": 0.01}, "part_of_each_relaxation_energy_from_ions_beyond_the_cell_eV": 0.31, "states": [{"charge": 0, "net_spin_μB": 1, "structure_in_HSE06": "One Sc lies on an 8-fold site of Hf, with 8 O at 2.07 to 2.71 Å.", "relaxation_is_a_rough_one_from_an_extended_curve_in": "HSE06, DD-r²SCAN, HISS and r²SCAN", "relaxation_energy_eV": {"HSE06": 0.99, "DD-r²SCAN": 1.14, "HISS": 1.31, "r²SCAN": 0.33}, "phonon_energy_meV": {"HSE06": 30, "DD-r²SCAN": 33, "HISS": 33, "r²SCAN": 31}, "Huang_Rhys_factor": {"HSE06": 26.0, "DD-r²SCAN": 29.0, "HISS": 33.0, "r²SCAN": 3.9}}, {"charge": -1, "net_spin_μB": 0, "structure_in_HSE06": "One Sc lies on an 8-fold site of Hf, with 8 O at 2.13 to 2.31 Å.", "relaxation_energy_eV": {"HSE06": 1.44, "DD-r²SCAN": 1.61, "HISS": 1.67, "r²SCAN": 0.33}, "phonon_energy_meV": {"HSE06": 36, "DD-r²SCAN": 37, "HISS": 37, "r²SCAN": 37}, "Huang_Rhys_factor": {"HSE06": 35.0, "DD-r²SCAN": 39.0, "HISS": 40.0, "r²SCAN": 4.0}}], "electron_capture": {"reaction": "Sc_Hf(0) + e⁻ → Sc_Hf(-1)", "centre": "neutral", "energy_released_eV": {"HSE06": 6.83, "DD-r²SCAN": 7.46, "HISS": 7.31, "r²SCAN": 5.91}, "barrier_rests_on_an_extended_curve_in": "r²SCAN", "barrier_on_the_curves_eV": {"HSE06": "over 2.5", "DD-r²SCAN": "over 2.5", "HISS": "over 2.5", "r²SCAN": "over 2.5"}, "Marcus's_barrier_eV": {"HSE06": "over 2.5", "DD-r²SCAN": "over 2.5", "HISS": "over 2.5", "r²SCAN": "over 2.5"}, "emitted_light_eV": {"HSE06": 5.39, "DD-r²SCAN": 5.85, "HISS": 5.64, "r²SCAN": 5.58}, "its_width_at_0_K_eV": {"HSE06": 0.64, "DD-r²SCAN": 0.65, "HISS": 0.65, "r²SCAN": 0.41}, "doubts_on_the_cross_section": "In HSE06 the capture releases over three times its relaxation energy, where one vibration gives far too little, and other routes usually take over.", "direct_multiphonon_cross_section_at_300_K_cm²": {"HSE06": "under 1e-24", "DD-r²SCAN": "under 1e-24", "HISS": "under 1e-24"}, "in_HSE06": {"coupling_eV_per_u½Å": 0.028, "coupling_taken_at": "Sc_Hf(0)", "Sommerfeld_factor_at_300_K": 1.0}}, "hole_capture": {"reaction": "Sc_Hf(-1) + h⁺ → Sc_Hf(0)", "centre": "attractive", "energy_released_eV": {"HSE06": 0.41, "DD-r²SCAN": 1.12, "HISS": 0.9, "r²SCAN": 0.08}, "barrier_rests_on_an_extended_curve_in": "HSE06, DD-r²SCAN, HISS and r²SCAN", "barrier_on_the_curves_eV": {"DD-r²SCAN": 0.0, "HISS": 0.04, "r²SCAN": 0.05}, "Marcus's_barrier_eV": {"HSE06": 0.13, "DD-r²SCAN": 0.01, "HISS": 0.06, "r²SCAN": 0.05}, "absorbed_light_that_frees_the_carrier_eV": {"HSE06": 1.85, "DD-r²SCAN": 2.73, "HISS": 2.57, "r²SCAN": 0.42}, "doubts_on_the_cross_section": "A value over 1.2e-14 cm² passes what s-wave scattering allows at 300 K, so it only shows that the capture is very fast.", "direct_multiphonon_cross_section_at_300_K_cm²": {"HSE06": 4.5e-14, "DD-r²SCAN": 1.6e-12, "HISS": 3.6e-13}, "its_range_among_the_hybrids_in_decades": 1.6, "in_HSE06": {"coupling_eV_per_u½Å": 0.041, "coupling_taken_at": "Sc_Hf(0)", "Sommerfeld_factor_at_300_K": 21.0, "coefficient_at_300_K_cm³_per_s": 2.8e-07, "cross_section_cm²": {"150 K": 3.5e-14, "450 K": 5.5e-14}, "its_activation_energy_near_300_K_eV": 0.01}}, "agreement_between_methods": {"the_level_lies": {"in the gap's lower half": "HSE06, DD-r²SCAN, HISS and r²SCAN"}, "the_lower_barrier_on_the_curves_is": {"the hole's": "HSE06, DD-r²SCAN, HISS and r²SCAN"}, "the_electron's_capture_is": {"inverted": "HSE06, DD-r²SCAN, HISS and r²SCAN"}, "the_hole's_capture_is": {"not inverted": "HSE06, DD-r²SCAN, HISS and r²SCAN"}, "range_of_λ_among_the_hybrids_as_percent_of_its_mean": 20}, "atoms_in_HSE06": {"orbital_that_takes_the_carrier": "By Löwdin's projections at x = 0.5 and one k-point, which can make like atoms differ, it has 43% on O8 (mostly p), 15% on O11 (mostly p), 8% on O7 (mostly p) and 7% on O9 (mostly p), and 8% on the half of the atoms that is furthest from the defect.", "bonds_and_near_distances_that_change_most_Å_from_0_to_-1": ["O8–Sc1 2.712 → 2.315", "O8–O11 2.45 → 2.80", "O5–Sc1 2.197 → 2.314", "O6–Sc1 2.210 → 2.314", "Hf1–O7 2.164 → 2.074", "O10–Hf2 2.202 → 2.288", "O8–Hf2 2.160 → 2.074"], "columns": "atom | place at x = 0, in Å from the defect's middle | move to x = 1, in Å | moments at x = 0 and 1, in μB | Bader charges likewise", "nearest_atoms": ["Sc1 | 0.00 0.00 0.00 | 0.02 0.07 -0.14 | 0.01 0.00 | 2.24 2.25", "O1 | 0.02 -2.05 0.28 | 0.00 0.03 -0.02 | 0.00 0.00 | -1.54 -1.55", "O2 | -2.06 0.08 -0.53 | -0.02 0.00 -0.01 | 0.00 0.00 | -1.55 -1.55", "O3 | 2.07 0.11 -0.56 | 0.05 -0.04 0.02 | 0.01 0.00 | -1.54 -1.55", "O4 | 0.02 2.16 0.20 | -0.01 0.01 0.06 | 0.02 0.00 | -1.54 -1.55", "O5 | -1.21 0.06 1.83 | -0.01 0.01 -0.01 | 0.00 0.00 | -1.54 -1.55", "O6 | 1.24 0.06 1.83 | 0.01 0.02 -0.01 | 0.00 0.00 | -1.54 -1.55", "O7 | 0.03 -1.08 -2.04 | -0.01 -0.08 -0.06 | 0.06 0.00 | -1.53 -1.55", "O8 | -0.12 1.41 -2.31 | 0.14 -0.10 0.22 | 0.62 0.00 | -1.06 -1.55", "Hf1 | 0.02 -3.20 -1.61 | 0.00 0.02 0.00 | 0.00 0.00 | 2.85 2.85", "Hf2 | 0.03 3.44 -1.59 | -0.01 -0.12 -0.02 | 0.00 0.00 | 2.84 2.85", "O9 | -1.21 0.03 -4.25 | 0.02 0.04 0.03 | 0.04 0.00 | -1.52 -1.53", "O10 | 0.02 4.59 0.29 | 0.00 0.00 0.00 | 0.00 0.00 | -1.53 -1.54", "O11 | -1.16 3.27 -3.52 | -0.04 0.10 -0.03 | 0.18 0.00 | -1.42 -1.54"]}, "curves_in_HSE06": {"columns": "x | Q in u½Å | the cell's energy in eV above its own minimum, of Sc_Hf(0) | of Sc_Hf(-1). Brackets mark a point that the curve leaves out, as one charge's electrons are changing their state there or before it, and a dash one that wasn't obtained.", "points": ["-1.55 | -4.35 | 2.618 | 7.535", "-1.16 | -3.27 | 1.415 | 5.360", "-0.79 | -2.22 | 0.618 | 3.629", "-0.44 | -1.25 | 0.184 | 2.352", "0.00 | 0.00 | 0.000 | 1.133", "0.25 | 0.70 | 0.048 | 0.642", "0.50 | 1.41 | 0.160 | 0.289", "0.75 | 2.11 | (0.246) | 0.073", "1.00 | 2.81 | (0.266) | 0.000", "1.35 | 3.79 | (0.413) | 0.151", "1.69 | 4.74 | (0.861) | 0.624", "2.00 | 5.64 | – | 1.437", "2.31 | 6.49 | – | 2.652"]}, "host_crystal": {"primitive_cell_Å": ["3.2906 3.2906 2.9854", "-3.2906 -3.2906 2.9854", "3.2906 -3.2906 -2.9854"], "supercell_matrix": [[3, 1, 1], [-1, 0, 2], [-2, -3, -2]], "nearest_image_Å": 13.7, "means_over_directions_in_r²SCAN": {"optical_permittivity": 3.72, "static_permittivity": 11.6, "mean_longitudinal_optical_phonon_meV": 95}, "masses_of_one_band_and_valley_in_HSE06": {"electron": {"density_of_states": 6.1, "harmonic_mean": 2.6}, "hole": {"density_of_states": 3.6, "harmonic_mean": 2.3}}}, "notes_on_the_results": {"notes_with_values_in_HSE06_unless_they_name_another_method": ["The search for starts, in HSE06 or r²SCAN, met a state well under its own lowest Sc_Hf(0), at this charge or another, in which the host had rearranged further or another defect had formed. That state wasn't taken as a start.", "In r²SCAN an atom ended over 0.25 Å from its start, so the values are for another structure than HSE06's.", "In r²SCAN the carrier's orbital reaches across much of the cell, so its values may depend on the cell's size."]}, "run_times": ["HSE06 relaxation and search for lower electronic states in our DFT code, 3 runs (180 atoms): 32 to 41 s each on one H100.", "HSE06 in our DFT code: both charges' relaxations, the points of both curves, and the searches for lower electronic states (180 atoms): 289 s on one H100.", "HSE06 relaxation of the perfect supercell, and band edges in the primitive cell, in our DFT code (180 atoms): 23 s on one H200.", "HSE06 electron–phonon couplings with the band edges in our DFT code (180 atoms): 290 s on one H100.", "DD-r²SCAN in our DFT code: both charges' relaxations, the points of both curves, and the searches for lower electronic states (180 atoms): 374 s on one H100.", "DD-r²SCAN relaxation of the perfect supercell, and band edges in the primitive cell, in our DFT code (180 atoms): 21 s on one H200.", "HISS in our DFT code: both charges' relaxations, the points of both curves, and the searches for lower electronic states (180 atoms): 379 s on one H100.", "HISS relaxation of the perfect supercell, and band edges in the primitive cell, in our DFT code (180 atoms): 57 s on one H200.", "r²SCAN in our DFT code: both charges' relaxations, the points of both curves, and the searches for lower electronic states (180 atoms): 1,278 s on 32 vCPUs (AMD EPYC 9755).", "r²SCAN relaxation of the perfect supercell, and band edges in the primitive cell, in our DFT code (180 atoms): 29 s on 32 vCPUs (AMD EPYC)."]}